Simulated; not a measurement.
{"formula": "Ag3TeF7", "space_group": "Cmc2_1", "property": "effective masses", "method": {"name": "r²SCAN without spin–orbit coupling or phonons, as the bare bands' conductivity masses, averaged over each edge's carriers at 300 K", "program": "The DFT code and BoltzTraP2 26.3.1", "known_error": "We have no test on bands as narrow as its holes', whose masses depend strongly on the functional, and whose real carriers often hop as small polarons, while in our tests the electrons' masses of 12 semiconductors were 8% off HSE06's."}, "notes": ["A carrier's mass is the harmonic mean over directions.", "The distance to the next band is the least at one k-point, among the states within 0.1 eV of the edge.", "Spin–orbit coupling on its heavy atoms can change the masses markedly.", "Coordinates of k are in the reciprocal axes of the conventional cell.", "The remaining notes are on the crystal's structure and ground state.", "r²SCAN puts Cu's and Ag's filled d levels too high, so such a compound's gap is typically 1 to 2 eV too narrow, and can close."], "caution": "Some of these results are doubtful; see the notes after them.", "values": {"electron_mass_mₑ": 1.7, "electron_masses_by_direction_mₑ": {"along c": 0.94, "along b": 2.2, "along a": 4.4}, "electron_density_of_states_mass_mₑ": 2.4, "effective_density_of_conduction_states_at_300_K_per_cm3": 9.3e+19, "conduction_bottom_at": "Γ", "distance_to_the_next_conduction_band_eV": 0.7, "hole_mass_mₑ": 6.1, "hole_masses_by_direction_mₑ": {"along c": 3.5, "along a": 6.2, "along b": 24}, "hole_density_of_states_mass_mₑ": 8.1, "effective_density_of_valence_states_at_300_K_per_cm3": 5.8e+20, "valence_top_at": "zone-boundary point k = (0.5, 0.5, 0)", "distance_to_the_next_valence_band_eV": 0.0}, "structure": {"cell": {"a": 7.532, "b": 10.508, "c": 9.1}, "sites": [["Ag", "4a", 0, 0.0319, 0], ["Ag", "8b", 0.2357, 0.2071, 0.2916], ["Te", "4a", 0, 0.4667, 0.0008], ["F", "4a", 0, 0.0818, 0.2601], ["F", "4a", 0, 0.2303, 0.8741], ["F", "4a", 0, 0.4489, 0.6862], ["F", "8b", 0.1817, 0.3974, 0.4641], ["F", "8b", 0.1952, 0.3739, 0.1042]], "relaxed_in": "r²SCAN", "starting_structure": "a calculated one from the Alexandria database"}, "ground_state": {"method": "r²SCAN", "program": "dft", "energy_above_hull_meV_per_atom": 61, "magnetic_order": "none"}, "notes_on_the_results": {"notes": ["With spin–orbit coupling the conduction bottom is at a point near k = (0.17, 0, 0), so the electrons' masses may differ from these."]}, "run_times": {"this_property": ["r²SCAN single point with band energies, 5 runs (22 atoms, 32 k-points): from 14 s (bands at 32 k-points) to 99 s (bands at 320 k-points) on 16 vCPUs, summing to 5.3 min.", "r²SCAN single point with band energies (22 atoms, 32 k-points, bands at 1 k-point): 18 s on 4 vCPUs (AMD EPYC).", "BoltzTraP2, band interpolation and Boltzmann transport (22 atoms, 8 bands, 446 irreducible k-points): 4 s on 4 vCPUs (AMD EPYC).", "Together these used 86 vCPU-minutes."]}}